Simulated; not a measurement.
{"formula": "HfZn2Si", "space_group": "P4/mmm", "property": "orbital make-up of the electronic states", "method": {"name": "r²SCAN, with Löwdin's projections of the states", "program": "our DFT code", "known_error": "In our tests on 61 crystals, our DFT code and VASP agreed within 0.05 eV on a centre and 1 point on a share nine times in ten, but another choice of orbitals often changes a share by 10 to 60% of itself, and typically moves a centre by 0.1 eV, or by 0.3 for an early metal's d and 0.7 for a metal's p."}, "notes": ["Our DFT code projects the states on free atoms' orbitals, made orthogonal by Löwdin's method, and our own script averages over energy, so counts and shares are approximate.", "A shell's centre is the mean energy of the middle 80% of its filled states, over all its element's atoms, and its marks are the means around their 10% and 90% points. Its count includes its share of the bonds, so a formally empty shell has one too.", "In our tests against measurement (in arXiv:1505.05245 and arXiv:2007.11150), r²SCAN put the d states of Zn and Cd 1.6 to 3.2 eV too high.", "Energies are from the Fermi level, and states are counted down to −17 eV. A shell may have gaps between its marks, so its centre is a mean and needn't be a level. Weight in a distant band can pull a mark far out, and the centre too.", "Densities of states are of both spins, and are converged to about 5%, except beside narrow peaks and in dips. Those at the Fermi level are averaged over about 0.1 eV, so beside a steep edge they take in its tail.", "The rest of the states lies in shells that aren't named, such as most elements' outer s, or in no orbital, as between the atoms. Most metals' empty p shells aren't projected on, so their neighbours' counts and shares take in part of that weight.", "These states are calculated without spin–orbit coupling, which would split Hf 5d."], "structure": {"cell": {"a": 3.877, "c": 4.097}, "sites": [["Hf", "1a", 0, 0, 0], ["Zn", "2e", 0, 0.5, 0.5], ["Si", "1c", 0.5, 0.5, 0]], "relaxed_in": "r²SCAN", "starting_structure": "a calculated one from the Alexandria database"}, "values": {"filled_shells": {"Hf 5d": {"electrons_per_atom": 4.0, "centre_eV": -3.1, "lower_mark_eV": -7.7, "upper_mark_eV": -0.6}, "Zn 3d": {"electrons_per_atom": 9.9, "centre_eV": -8.01, "lower_mark_eV": -8.4, "upper_mark_eV": -7.5}, "Si 3p": {"electrons_per_atom": 3.3, "centre_eV": -4.23, "lower_mark_eV": -8.0, "upper_mark_eV": -1.8}}, "states_at_the_fermi_level_per_eV_per_atom": 0.28, "mean_states_per_eV_per_atom_in_ranges_from_the_fermi_level": {"−1.5 to 0 eV": 0.25, "−0.3 to 0 eV": 0.26, "0 to 0.3 eV": 0.3, "0 to 1.5 eV": 0.39}, "shares_at_the_fermi_level_percent": {"Hf 5d": 51, "Si 3p": 15, "Zn 3d": 2, "the rest": 32}, "states_at_the_fermi_level_per_eV_per_atom_of_its_element": {"Hf 5d": 0.57, "Zn 3d": 0.011, "Si 3p": 0.17}}, "ground_state": {"method": "r²SCAN", "program": "our DFT code", "energy_above_hull_meV_per_atom": 107, "magnetic_order": "none"}, "notes_on_the_results": {"notes": ["Within 1.5 eV of the Fermi level the density of states, per eV and atom and averaged over about 0.1 eV, is highest (0.48) at +1.30 eV. Within 1.5 eV of the Fermi level it is lowest (0.22) at −1.20 eV."]}, "run_times": {"this_property": ["Our DFT code, r²SCAN single point with density of states (4 atoms, 9×9×9 k-mesh, 4,624-point k-mesh for the density of states): 22 s on 4 vCPUs (Intel Xeon)."]}}